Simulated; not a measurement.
{"formula": "KSn3As3", "space_group": "Pnma", "property": "band gap", "method": {"name": "HSE06, without phonons or spin–orbit coupling, but for the values that name the coupling", "program": "dft", "known_error": "In our tests on 27 semiconductors to which it gave under 1 eV, HSE06 missed the measured gap by 0.2 eV on average."}, "notes": ["HSE06's band edges were sought on its k-mesh, at points where the ground state's bands lie at or near their edges, and where its own levels pointed to a narrower gap. So a place that symmetry doesn't fix is usually taken from those bands, and is only rough.", "The change that spin–orbit coupling makes to the gap is from HSE06 made self-consistent with it.", "Coordinates of k are in the reciprocal axes of the conventional cell."], "values": {"band_gap_eV": 0.87, "gap_type": "indirect", "valence_top_at": "near k = (0, 0.09, 0)", "conduction_bottom_at": "near k = (0.34, 0, 0)", "least_direct_gap_eV": 1.11, "least_direct_gap_at": "near k = (0.34, 0, 0)", "band_gap_with_spin_orbit_eV": 0.86, "least_direct_gap_with_spin_orbit_eV": 1.09}, "structure": {"cell": {"a": 10.279, "b": 4.1, "c": 19.242}, "sites": [["K", "4c", 0.2182, 0.25, 0.0426], ["Sn", "4c", 0.0145, 0.25, 0.6212], ["Sn", "4c", 0.3323, 0.25, 0.3516], ["Sn", "4c", 0.3874, 0.25, 0.7414], ["As", "4c", 0.0126, 0.25, 0.8806], ["As", "4c", 0.13, 0.25, 0.4321], ["As", "4c", 0.2762, 0.25, 0.2186]], "relaxed_in": "r²SCAN+rVV10", "starting_structure": "a calculated one from the Materials Project"}, "ground_state": {"method": "r²SCAN+rVV10", "program": "dft", "energy_above_hull_meV_per_atom": 0, "band_gap_eV": 0.65, "band_gap_with_spin_orbit_eV": 0.64, "magnetic_order": "none"}, "notes_on_the_results": {"notes": ["At their nearest, the two edges' k-points lie 0.25 Å⁻¹ apart."]}, "run_times": {"this_property": ["HSE06 single point with band energies, 2 runs (28 atoms): 44 s (6 k-points, bands at 3 k-points) and 92 s (10 k-points, bands at 10 k-points) on 32 vCPUs.", "HSE06+SOC single point with band energies (28 atoms, 6 k-points, bands at 3 k-points): 7.5 min on 32 vCPUs (AMD EPYC).", "Together these used 5.2 vCPU-hours."]}}